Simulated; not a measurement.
{"step": "RhCl(CO)2* + B* → Rh(CO)2* + BCl*", "covered_by": "B*, 11 in the cell, or 10.3 a nm²", "face": "Rh(211)", "about": "Part of a network of reactions for the thermal atomic layer deposition of Rh on itself. The slab was cut from the crystal at rev-vdW-DF2's lattice (a = 3.811 Å), and is 8.4 Å thick, with its lowest 50% of atoms held. It has (111) terraces three atoms wide, between (100) steps. In rev-vdW-DF2's tests of this slab with Cl, CO and an adatom, a finer k-mesh than the energies' moved an energy of adsorption by up to 0.02 eV (1.3%), a wider cell (where the site was the same) by 0.006 eV (0.4%), and more held layers by 0.03 eV (1.7%), where the percentages are of those energies' mean size. The clean slab has no moment in rev-vdW-DF2, but r²SCAN+rVV10 has a magnetic state that is 2 meV an atom lower, which isn't used.", "method": "Plane-wave PAW DFT in our DFT code. rev-vdW-DF2 made the structures and vibrations, from starts that learned potentials proposed, and r²SCAN+rVV10, optB88-vdW and RPBE are single points on those structures. optB88-vdW is close kin to rev-vdW-DF2, so their agreement shows little. RPBE has no dispersion, so it binds large fragments too weakly, to the slab and to each other. A star marks what is adsorbed. Energies are electronic, with no zero-point energy unless they say so. PET-MAD ran with D3 dispersion. The slab is Rh72, with its lowest 36 atoms held, in a cell of 1.07 nm² by 25 Å, with a dipole correction. Its k-mesh is 2×2 shifted for structures and 3×3 for energies, which are extrapolated from a Gaussian smearing of 0.2 eV. Each energy had a search for lower electronic states. rev-vdW-DF2's also tested for a magnet, and the other methods have spin only where it found one. In a bond or a structure the slab's atoms are marked (s) and the layer's (l), and z is from the slab's highest atom under the layer alone. Atoms count as bonded within 1.22 times the sum of their covalent radii plus 0.1 Å, and hollows of different stacking aren't told apart. Wavenumbers are with the slab held still, so by the reduced mass the stretch of a bond to one of its atoms is too low, by up to about half where that atom is much the lighter. The layer is held still too, so the stretch of a heavy atom's bond to one of its light atoms can be several times too low. The layer serves as the surface. Its atoms stay near their places in the lowest arrangement found in which all touch the slab, and none of the slab's moves by over about 1.8 Å. Each energy is taken against that layer alone. Whatever the equation names is added to the whole layer. Whether such a layer would form, or last at a process's temperature, isn't tested here. Each reactant and product is at its lowest found, in a cell of its own with the whole layer.", "the_layer_alone_in_rev-vdW-DF2": {"copies_by_their_bonds": {"B to 5 Rh": 11}, "copies_under_a_slab_atom": 5, "it_rebuilds_the_face": "It moves atoms of the slab by up to about 1.4 Å."}, "search": "The learned potential PET-MAD began 18 scans and 40 guesses with the bonds half made, and refined the lowest. DFT tried 3 of its lowest paths, and a lower one may exist. Moves between sites are taken to be faster than the step.", "known_errors": ["Against 15 barriers of small molecules on Ru, Rh, Ir and NiAl, derived from measurements (three are those of functionals that match molecular beams, one of them RPBE), the mean absolute error was 0.41 eV (46% of the mean size) in rev-vdW-DF2, 0.50 (55%) in r²SCAN+rVV10, 0.35 (39%) in optB88-vdW and 0.16 (18%) in RPBE. On average rev-vdW-DF2 put the 7 from the gas 0.56 eV (77%) too low, the 5 splittings on the surface 0.29 eV (31%) too low and the 3 recombinations 0.28 eV (22%) too high. In rev-vdW-DF2, 29 differences between them of over 0.2 eV (0.87 on average) were 58% off, and 86% had the right sign. So rev-vdW-DF2 missed our pass mark (0.2 eV and 25%, with differences under 50% off and 85% right in sign). RPBE met it. Trends between faces are barely tested. No measured case had a halogen, a precursor or a large ligand, or was on Mo or a silicide.", "In all 26 whole reactions that were checked against tabulated enthalpies (of metal halides, carbonyls and RuO₄), all four methods put the way from the gaseous precursor to the film too far uphill, by a mean 1.6 to 1.9 eV a molecule (47% to 57% of the mean size). Their spread doesn't show this error, and how it's shared among the steps is unknown.", "That check is of clean faces. Among spectators only two values were checked, water's binding among O on Ru and CO's barrier to burning among O on Rh (with 0.44 of a layer, against the measured 0.5), and the mean absolute error was 0.18 eV (20% of the mean size) in rev-vdW-DF2, 0.33 (37%) in r²SCAN+rVV10, 0.18 (21%) in optB88-vdW and 0.27 (30%) in RPBE. These are too few for a pass.", "A lower arrangement may exist. A fragment that is no step's reactant has seldom had such a start.", "It found one for 1 of the 2 that had none.", "In 14 random cases with no spin in the narrower cells, VASP's r²SCAN+rVV10 gave the saddles' heights over their two ends within 0.008 eV of this program's on average (1.0% of their mean size), and 0.04 eV at worst."], "outcome": "The top is a saddle that was converged on DFT's forces, with a negative curvature along its mode. DFT relaxations from its two sides gave the structures before and after it. Those could stop at 0.05 eV/Å, so either may be a shelf and no true minimum.", "top_above_the_reactants_eV": {"covered": {"rev-vdW-DF2": 1.0, "r²SCAN+rVV10": 1.11, "optB88-vdW": 0.91, "RPBE": 0.85, "range": "0.26 eV, 27% of their mean size (0.20 eV without RPBE)"}}, "rates": {"about": "By transition-state theory, at kT/h over the highest in free energy of the top and the two sides, with no tunnelling, diffusion or count of equivalent paths. Where two fragments meet, a constant is per site, and is to be multiplied by both coverages. The adsorbate's atoms vibrate harmonically on a rigid slab, with imaginary modes and those under 50 cm⁻¹ raised to that, which understates the entropy of what is loosely bound. They leave out the layer's own vibrations and the entropy of its arrangements. The products apart have no energy here, so no rise to them is counted.", "°C": [200, 300, 400], "forward": {"rev-vdW-DF2_zero_point_change_to_the_top_eV": -0.04, "rev-vdW-DF2_prefactor_over_the_top_at_300_°C_per_s": "1.3e+13", "log10_rate_constant_per_s": {"rev-vdW-DF2": [2.9, 4.7, 6.0], "r²SCAN+rVV10": [1.7, 3.8, 5.2], "optB88-vdW": [3.9, 5.5, 6.7], "RPBE": [4.5, 6.0, 7.1], "range": [2.8, 2.2, 1.9], "range_without_RPBE": [2.2, 1.7, 1.5]}}}, "in_rev-vdW-DF2": {"apart": {"RhCl(CO)2*": "Rh to 1 B and 3 Rh; C to 1 Rh (×2); Cl to 2 Rh", "B*": "B to 2 B and 4 Rh"}, "along_the_path": {"before": {"eV_against_the_top_on_the_structures_mesh": -0.3, "parting_Rh1–Cl6_Å": 2.58, "forming_Cl6–B7_Å": 3.41, "bonded": "Rh to 2 B and 3 Rh; C to 2 Rh; Cl to 1 Rh; B to 2 B and 4 Rh"}, "top": {"eV_against_the_top_on_the_structures_mesh": 0.0, "parting_Rh1–Cl6_Å": 2.67, "forming_Cl6–B7_Å": 2.43, "bonded": "Rh to 2 B and 3 Rh; C to 2 Rh; Cl to 1 Rh; B to 2 B and 4 Rh"}, "after": {"eV_against_the_top_on_the_structures_mesh": -0.67, "parting_Rh1–Cl6_Å": 4.11, "forming_Cl6–B7_Å": 1.8, "bonded": "Rh to 2 B and 4 Rh; C to 1 Rh; B to 2 B and 3 Rh"}}, "at_the_top": {"bonds_to_the_slab_Å": {"Rh1–B(l)": [2.08, 2.26], "Rh1–Rh(s)": [2.75, 2.82, 2.87], "C4–Rh(s)": [2.13, 2.22], "Cl6–Rh(s)": [2.53], "B7–B(l)": [1.82, 1.9], "B7–Rh(s)": [2.07, 2.08, 2.08, 2.39]}, "own_bonds_Å": {"Rh1–C2": 1.89, "C2–O3": 1.15, "Rh1–C4": 2.07, "C4–O5": 1.19, "Rh1–Cl6": 2.67}, "bader_charge_e": -0.33, "bader_charges_e": {"Rh1": 0.27, "C2": 0.99, "O3": -1.09, "C4": 0.71, "O5": -1.07, "Cl6": -0.44, "B7": 0.3}, "work_function_eV": {"the_layer_alone": 5.19, "with_it": 5.71}, "wavenumbers_cm-1": "120i 40 51 93 105 121 138 164 168 212 265 272 334 356 415 430 445 525 623 1691 2016"}}, "notes": ["The equation's B* is a further atom on the whole layer, which is often bound more weakly than the layer's own, and its coverage isn't the layer's. Handing the same piece to the layer's own atoms is another step, the plain splitting."], "doubts": ["Some of these results are doubtful; see the notes after them."], "notes_on_the_results": {"doubts": ["On PET-MAD 36 of 112 starts of RhCl(CO)2* broke up, so it may split as it lands. Its state is only the lowest that stayed whole.", "In rev-vdW-DF2 2 of 5 starts of RhCl(CO)2* on the clean face didn't stay as they were. The lowest of those became Rh(CO)2* + Cl*, 0.30 eV below the given state, which may be short-lived.", "On PET-MAD 28 of 112 starts of RhCl(CO)2* on the clean face broke up, so it may split as it lands. Its state is only the lowest that stayed whole.", "The top moves an atom of the slab or the layer by 1.31 Å, so it doesn't simply lie on the face as that was cut."]}, "run_times": ["a search for a fragment's layers with the learned potential PET-MAD (97 atoms): 4,499 s on 16 vCPUs (AMD EPYC).", "anneals by molecular dynamics, and relaxations with a learned potential, and not DFT (83 atoms): 64 s on one shared H100.", "relaxations with a learned potential, and not DFT (83 atoms): 1 s on one shared H100.", "rev-vdW-DF2 relaxation of a slab in our DFT code, 5 runs (83 atoms): 90 to 355 s each on 16 vCPUs (AMD EPYC, Intel Xeon).", "rev-vdW-DF2 single point on a slab in our DFT code, with a search for lower electronic states, 3 runs (83 to 90 atoms): 66 to 1,342 s each on 16 vCPUs (AMD EPYC, Intel Xeon).", "a search for a fragment's poses with the learned potential PET-MAD (89 atoms): 1,598 s on 16 vCPUs (AMD EPYC).", "a search for a step's saddles with the learned potential PET-MAD (90 atoms): 2,351 s on 16 vCPUs (Intel Xeon).", "rev-vdW-DF2 search for a saddle and its ends in our DFT code, with the learned potential PET-MAD choosing the steps (90 atoms): 2,802 s on 16 vCPUs (Intel Xeon).", "r²SCAN+rVV10 single point on a slab in our DFT code, with a search for lower electronic states, 2 runs (83 to 90 atoms): 211 to 450 s each on 16 vCPUs (AMD EPYC, Intel Xeon).", "optB88-vdW single point on a slab in our DFT code, with a search for lower electronic states, 2 runs (83 to 90 atoms): 74 to 103 s each on 16 vCPUs (AMD EPYC, Intel Xeon).", "RPBE single point on a slab in our DFT code, with a search for lower electronic states, 2 runs (83 to 90 atoms): 54 to 69 s each on 16 vCPUs (AMD EPYC).", "rev-vdW-DF2 force constants of an adsorbate by finite differences in our DFT code, 2 runs (90 atoms): 317 to 677 s each on 16 vCPUs (AMD EPYC, Intel Xeon)."]}